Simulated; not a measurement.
{"formula": "Se2O2F2", "space_group": "C2", "property": "piezoelectric response", "method": {"name": "r²SCAN+rVV10, from the Berry phases and stresses of strained cells, the Born charges and the vibrations at Γ, at 0 K, with the response to a field in r²SCAN", "program": "dft", "known_error": "In our tests of r²SCAN on three crystals like wurtzite, d₃₃ was 2 to 20% from the measured one, and a soft crystal's coefficients, or those whose electrons' and atoms' parts largely cancel, can be much further off."}, "notes": ["The coefficients are the independent ones of one domain, in Voigt's notation, with x along a and y in the plane of a and b. e is for a held strain, and d for a free crystal. Both change sign in the inverted crystal.", "The remaining notes are on the crystal's structure and ground state.", "The gap in r²SCAN+rVV10 is typically 20 to 30% too narrow, by our tests."], "values": {"largest_longitudinal_e_C_per_m2": 1.67, "largest_longitudinal_d_pC_per_N": 42.5, "largest_shear_d_pC_per_N": 58.6, "size_of_hydrostatic_d_pC_per_N": 56.6, "largest_longitudinal_g_mV_m_per_N": 258, "largest_thickness_coupling_k2_percent": 41.1, "largest_shear_thickness_coupling_k2_percent": 36.2, "largest_clamped_film_e31f_C_per_m2": 1.24, "largest_harvesting_figure_GPa": 10.8, "e_C_per_m2": {"e14": -0.29, "e16": 0.87, "e21": 1.24, "e22": 1.52, "e23": 0.41, "e25": -0.17, "e34": 0.29, "e36": -0.06}, "d_pC_per_N": {"d14": -11.3, "d16": 57.5, "d21": 28.6, "d22": 29.6, "d23": -1.6, "d25": -23.6, "d34": 18.2, "d36": -1.9}, "elastic_constants_GPa": {"C11": 38.5, "C12": 3.0, "C13": 6.6, "C22": 52.3, "C23": 5.5, "C33": 33.1, "C44": 16.0, "C55": 9.8, "C66": 14.7, "C15": -2.7, "C25": 4.4, "C35": -4.7, "C46": -1.9}}, "structure": {"cell": {"a": 7.662, "b": 4.371, "c": 6.544, "beta": 121.02}, "sites": [["Se", "4c", 0.1921, 0, 0.1719], ["O", "4c", 0.2331, 0.3478, 0.1058], ["F", "4c", 0.1096, 0.1377, 0.3673]], "relaxed_in": "r²SCAN+rVV10", "starting_structure": "a calculated one from the Alexandria database"}, "ground_state": {"method": "r²SCAN+rVV10", "program": "dft", "energy_above_hull_meV_per_atom": 122, "magnetic_order": "none"}, "notes_on_the_results": {"notes": ["The longitudinal e is largest in size along (x, y, z) = (−0.57, 0.81, 0.14), at +1.67 C/m². Of that, −0.18 comes from the electrons with the atoms held, and +1.85 from the atoms' shifts.", "A plate's most nearly longitudinal thickness vibration has a coupling k² of up to 41.1%, with the plate's normal along (x, y, z) = (−0.70, −0.70, 0.10). Along it, the static permittivity with the cell held is 10.9, and the stiffness against stretching is 39 GPa. A shear thickness vibration's k² is up to 36.2%, with the normal along (x, y, z) = (−0.99, 0.00, 0.12). Its motion is along (x, y, z) = (0.00, 1.00, 0.00), with an e of 0.90 C/m² in size and a stiffness at zero field of 15.1 GPa. The static permittivity along that normal is 10.6.", "In a film that its substrate holds in the plane, the transverse coefficient e₃₁,f, which is the charge on its faces for a stretch in the plane, is up to 1.24 C/m² in size, with the film's normal along b. With that normal, e₃₁,f is +1.24 C/m² for a stretch along (x, y, z) = (0.96, 0.00, −0.29), against +0.16 for one across that. Of the +1.24, +0.43 comes from the electrons with the atoms held, and +0.81 from the atoms' shifts, to which the vibration at 560 cm⁻¹ (84% F and 16% Se, by kinetic energy) gives +0.45. The harvesting figure e₃₁,f²/ε is up to 10.8 GPa, with the normal along b, where the film's relative permittivity is 16.1.", "In size, the largest longitudinal d is 42.5 pC/N, along (x, y, z) = (−0.70, −0.70, 0.17). The largest voltage coefficient g of a plate with electrodes on its faces, which is d over the free crystal's permittivity, both along its normal, is 258 mV m/N, along (x, y, z) = (−0.73, 0.66, 0.19). The largest shear coefficient of any cut is 58.6 pC/N in size, with the field along (x, y, z) = (−0.99, 0.00, 0.16), and the shear in a plane that contains the field. The hydrostatic coefficient, which is the polarisation that an equal pressure on all sides gives, is 56.6 pC/N in size. The least principal strain coefficient for a field along the polar axis is too unsure to count as a result, since a small error in the forces would change it by more than a quarter. The smaller entries of d are as uncertain, though the largest is firm.", "Those oversensitive figures came out as follows: the least principal strain coefficient −5.7 pC/N."]}, "run_times": {"this_property": ["r²SCAN+rVV10 finite-difference Γ-point phonons with their ground state (6 atoms, 144 k-points): 58 s on 16 vCPUs (Intel Xeon).", "r²SCAN DFPT permittivity and Born charges with their ground state (6 atoms, 144 k-points, further k-points of its own for the field's response): 26 s on 16 vCPUs (Intel Xeon).", "r²SCAN+rVV10 single point with Berry-phase polarisation, 5 runs (6 atoms, 8×8×8 k-mesh): 18 to 26 s each on 4 vCPUs (Intel Xeon), summing to 1.8 min.", "r²SCAN+rVV10 single point with Berry-phase polarisation, 4 runs (6 atoms, 8×8×8 k-mesh): 10 to 15 s each on 16 vCPUs (Intel Xeon), summing to 50 s.", "Together these used 43 vCPU-minutes."]}}